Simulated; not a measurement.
{"formula": "BaYAlS4", "space_group": "P2_1/m", "property": "band gap under pressure", "method": {"name": "r²SCAN+rVV10, from cells of slightly less and more volume with the shape and atoms relaxed, at 0 K", "program": "dft", "known_error": "In our tests of r²SCAN on nine mostly stiff crystals without moments, the gap's dE/d ln V was on average 1.0 eV from the measured one and its dE/dP 7 meV per GPa, though a soft crystal's error per GPa can be many times that."}, "notes": ["The remaining notes are on the crystal's structure and ground state.", "The gap in r²SCAN+rVV10 is typically 20 to 30% too narrow, by our tests."], "caution": "Some of these results are doubtful; see the notes after them.", "structure": {"cell": {"a": 6.477, "b": 6.628, "c": 8.39, "beta": 107.9}, "sites": [["Ba", "2e", 0.2446, 0.25, 0.4375], ["Y", "2e", 0.2776, 0.25, 0.9478], ["Al", "2e", 0.7309, 0.25, 0.824], ["S", "2e", 0.9249, 0.25, 0.6473], ["S", "2e", 0.9456, 0.25, 0.0841], ["S", "4f", 0.4935, 0.505, 0.7812]], "relaxed_in": "r²SCAN+rVV10", "starting_structure": "a calculated one from the Alexandria database"}, "values": {"gap_slope_with_pressure_meV_per_GPa": -50.1, "gap_slope_with_log_volume_eV": 2.2, "least_direct_gap_slope_with_log_volume_eV": 0.63, "hydrostatic_bulk_modulus_GPa": 43.9}, "ground_state": {"method": "r²SCAN+rVV10", "program": "dft", "energy_above_hull_meV_per_atom": 51, "band_gap_eV": 2.18, "magnetic_order": "none"}, "notes_on_the_results": {"notes": ["With 2% less and more volume (steps of 0.02 in ln V), and the shape and atoms relaxed, the pressure changes by +0.93 and −0.83 GPa, which is a bulk modulus of 43.9 GPa. Each 1% of volume changes a by 0.33%, b by 0.44% and c by 0.18%, and the angles too.", "The r²SCAN+rVV10 gap changes by −48 meV when squeezed and by +40 meV when stretched, so dE/d ln V is 2.20 eV and dE/dP is −50.1 meV per GPa.", "The least direct gap changes by −16 meV when squeezed and by +10 meV when stretched, so its dE/d ln V is 0.63 eV and its dE/dP is −14.3 meV per GPa. The two sides differ, so that slope is rough.", "In this method a strain lowers the structure's energy, so it is mechanically unstable, and these results are for it with its symmetry kept.", "A slope of under 1 eV in the volume is within the method's error, so even its sign is unsure."]}, "run_times": {"this_property": ["r²SCAN+rVV10 relaxation in a fixed cell, 7 runs (14 atoms, 120 k-points): from 13 s (3 steps) to 26 s (5 steps) on 16 vCPUs (AMD EPYC), summing to 2.1 min.", "r²SCAN+rVV10 single point with band energies, 3 runs (14 atoms, bands at 50 k-points): from 7 s (30 k-points) to 11 s (24 k-points) on 16 vCPUs (AMD EPYC), summing to 26 s.", "Together these used 41 vCPU-minutes."]}}